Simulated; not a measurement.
{"formula": "TmAgTe2", "space_group": "P-42_1m", "property": "band gap", "method": {"name": "HSE06, without phonons or spin–orbit coupling, but for the values that name the coupling", "program": "our DFT code", "known_error": "In our tests on 80 compounds of Cu or Ag, HSE06 missed the measured gap by 0.35 eV on average, and was usually too narrow."}, "notes": ["HSE06's band edges were sought on its k-mesh, at points where the ground state's bands lie at or near their edges, and where its own levels pointed to a narrower gap. So a place that symmetry doesn't fix is usually taken from those bands, and is only rough.", "Real 4f levels can lie within the gap, and absorb light below it.", "Coordinates of k are in the reciprocal axes of the conventional cell.", "The remaining notes are on the crystal's structure and ground state.", "Tm is calculated as trivalent, with its 4f electrons held in the core, so their moment and levels are left out. Its PAW file is pslibrary's, regenerated with an added f projector that was set by agreement with VASP.", "Tm's empty 4f level may really lie below the conduction band, and narrow the gap.", "The ground state's values with spin–orbit coupling are our DFT code's without it, plus the changes that VASP finds in r²SCAN, since our DFT code can't add it with our PAW files that hold 4f electrons in the core."], "values": {"band_gap_eV": 1.4, "gap_type": "indirect", "valence_top_at": "Γ", "conduction_bottom_at": "near k = (0, 0, 0.06)", "least_direct_gap_eV": 1.44, "least_direct_gap_at": "near k = (0, 0, 0.03)", "band_gap_with_spin_orbit_eV": 1.34, "least_direct_gap_with_spin_orbit_eV": 1.38}, "structure": {"cell": {"a": 7.041, "c": 4.57}, "sites": [["Ag", "2a", 0, 0, 0], ["Tm", "2c", 0, 0.5, 0.1973], ["Te", "4e", 0.2023, 0.7023, 0.7096]], "relaxed_in": "r²SCAN+rVV10", "starting_structure": "a calculated one from the Materials Project"}, "ground_state": {"method": "r²SCAN+rVV10", "program": "our DFT code", "energy_above_hull_meV_per_atom": 0, "band_gap_eV": 1.04, "band_gap_with_spin_orbit_eV": 0.98, "magnetic_order_without_4f_moments": "none"}, "notes_on_the_results": {"notes": ["At their nearest, the two edges' k-points lie 0.08 Å⁻¹ apart.", "The gap with spin–orbit coupling is HSE06's, less the 0.06 eV that the coupling takes from the gap in VASP's r²SCAN on this structure. That is only an estimate. The least direct gap with it is estimated in the same way. The coupling can't be added in our DFT code, since our PAW files with 4f electrons in the core are only scalar-relativistic."]}, "run_times": {"this_property": ["Our DFT code, HSE06 single point with band energies (8 atoms, 64 k-points, bands at 3 k-points): 88 s on 16 vCPUs (AMD EPYC)."]}}